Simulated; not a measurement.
{"formula": "Y3IrPd2Al3", "space_group": "P-62m", "property": "orbital make-up of the electronic states", "method": {"name": "r²SCAN, with Löwdin's projections of the states", "program": "our DFT code", "known_error": "In our tests on 61 crystals, our DFT code and VASP agreed within 0.05 eV on a centre and 1 point on a share nine times in ten, but another choice of orbitals often changes a share by 10 to 60% of itself, and typically moves a centre by 0.1 eV, or by 0.3 for an early metal's d and 0.7 for a metal's p."}, "notes": ["Our DFT code projects the states on free atoms' orbitals, made orthogonal by Löwdin's method, and our own script averages over energy, so counts and shares are approximate.", "A shell's centre is the mean energy of the middle 80% of its filled states, over all its element's atoms, and its marks are the means around their 10% and 90% points. Its count includes its share of the bonds, so a formally empty shell has one too.", "Energies are from the Fermi level, and states are counted down to −12 eV, or −17 for Y 4d and Al 3p. A shell may have gaps between its marks, so its centre is a mean and needn't be a level. Weight in a distant band can pull a mark far out, and the centre too.", "Densities of states are of both spins, and are converged to about 5%, except beside narrow peaks and in dips. Those at the Fermi level are averaged over about 0.1 eV, so beside a steep edge they take in its tail.", "The rest of the states lies in shells that aren't named, such as most elements' outer s, or in no orbital, as between the atoms. Most metals' empty p shells aren't projected on, so their neighbours' counts and shares take in part of that weight.", "The d shell of Y is wide enough to take in part of the neighbours' states, so its weight in the filled states and at the Fermi level can be too high.", "These states are calculated without spin–orbit coupling, which would split Ir 5d."], "structure": {"cell": {"a": 7.024, "c": 4.146}, "sites": [["Y", "3f", 0.412, 0, 0], ["Ir", "1a", 0, 0, 0], ["Pd", "2d", "1/3", "2/3", 0.5], ["Al", "3g", 0.7707, 0, 0.5]], "relaxed_in": "r²SCAN", "starting_structure": "a calculated one from the Open Quantum Materials Database"}, "values": {"filled_shells": {"Y 4d": {"electrons_per_atom": 2.0, "centre_eV": -2.4, "lower_mark_eV": -5.1, "upper_mark_eV": -0.3}, "Ir 5d": {"electrons_per_atom": 8.1, "centre_eV": -2.9, "lower_mark_eV": -4.6, "upper_mark_eV": -1.4}, "Pd 4d": {"electrons_per_atom": 9.3, "centre_eV": -3.65, "lower_mark_eV": -4.3, "upper_mark_eV": -2.7}, "Al 3p": {"electrons_per_atom": 2.2, "centre_eV": -2.84, "lower_mark_eV": -6.0, "upper_mark_eV": -0.3}}, "states_at_the_fermi_level_per_eV_per_atom": 0.53, "mean_states_per_eV_per_atom_in_ranges_from_the_fermi_level": {"−1.5 to 0 eV": 0.5, "−0.3 to 0 eV": 0.67, "0 to 0.3 eV": 0.61, "0 to 1.5 eV": 0.52}, "shares_at_the_fermi_level_percent": {"Y 4d": 43, "Al 3p": 30, "Ir 5d": 7, "Pd 4d": 5, "the rest": 15}, "states_at_the_fermi_level_per_eV_per_atom_of_its_element": {"Y 4d": 0.68, "Ir 5d": 0.34, "Pd 4d": 0.12, "Al 3p": 0.47}}, "ground_state": {"method": "r²SCAN", "program": "our DFT code", "energy_above_hull_meV_per_atom": 8, "magnetic_order": "none"}, "notes_on_the_results": {"notes": ["Within 1.5 eV of the Fermi level the density of states, per eV and atom and averaged over about 0.1 eV, is highest (0.79) at −0.30 eV. It stays above half of that from −0.72 to +0.93 eV. Within 1.5 eV of the Fermi level it is lowest (0.26) at −1.20 eV."]}, "run_times": {"this_property": ["Our DFT code, r²SCAN single point with density of states (9 atoms, 324 k-points, 1,936-point k-mesh for the density of states): 17 s on 16 vCPUs (AMD EPYC)."]}}